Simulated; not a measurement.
{"step": "HCOOH* → HCO* + OH*", "covered_by": "acac*, 3 in the cell, or 1.6 a nm²", "abbreviations": {"acac": "acetylacetonate, C5H7O2"}, "face": "Ir(211)", "about": "Part of a network of reactions for the thermal atomic layer deposition of Ir on itself. The slab was cut from the crystal at rev-vdW-DF2's lattice (a = 3.859 Å), and is 8.5 Å thick, with its lowest 50% of atoms held. It has (111) terraces three atoms wide, between (100) steps. In rev-vdW-DF2's tests of this slab with Cl, CO and an adatom, a finer k-mesh than the energies' moved an energy of adsorption by up to 0.008 eV (0.4%), a wider cell (where the site was the same) by 0.009 eV (0.5%), and more held layers by 0.02 eV (1.2%), where the percentages are of those energies' mean size.", "method": "Plane-wave PAW DFT in our DFT code. rev-vdW-DF2 made the structures and vibrations, from starts that learned potentials proposed, and r²SCAN+rVV10, optB88-vdW and RPBE are single points on those structures. optB88-vdW is close kin to rev-vdW-DF2, so their agreement shows little. RPBE has no dispersion, so it binds large fragments too weakly, to the slab and to each other. A star marks what is adsorbed. Energies are electronic, with no zero-point energy unless they say so. PET-MAD ran with D3 dispersion. The slab is Ir120, with its lowest 60 atoms held, in a cell of 1.82 nm² by 27.5 Å, with a dipole correction. Its k-mesh is 2×2 shifted for structures and 2×2 shifted for energies, which are extrapolated from a Gaussian smearing of 0.2 eV. Each energy had a search for lower electronic states. rev-vdW-DF2's also tested for a magnet, and the other methods have spin only where it found one. In a bond or a structure the slab's atoms are marked (s) and the layer's (l), and z is from the slab's highest atom under the layer alone. Atoms count as bonded within 1.22 times the sum of their covalent radii plus 0.1 Å, and hollows of different stacking aren't told apart. Wavenumbers are with the slab held still, so by the reduced mass the stretch of a bond to one of its atoms is too low, by up to about half where that atom is much the lighter. The layer is held still too, so the stretch of a heavy atom's bond to one of its light atoms can be several times too low. The layer's copies are spectators, and whatever the equation names is added to them. Every structure has that same count, which stay whole on the slab but are arranged anew, and its energy is taken against the layer alone, as its own search arranged it, which needn't be the lowest way. What is added can squeeze the spectators into the rest of a small cell, which can cost more than on a wide face at this coverage. Only a metal atom that is added, bare or in a complex, may bond to spectators, and not if one of its ligands is their like. Any other bond to one counts as another species, and so as another step. Whether such a layer would form, or last at a process's temperature, isn't tested here. Each reactant and product is at its lowest found, in a cell of its own with the whole layer.", "the_layer_alone_in_rev-vdW-DF2": {"copies_by_their_bonds": {"C to 1 Ir (×2); O to 1 Ir (×2)": 2, "C to 1 Ir (×3); O to 1 Ir (×2)": 1}}, "search": "The learned potential PET-MAD began 18 scans and 40 guesses with the bonds half made, tried tops in 64 further arrangements of the spectators, and refined the lowest. DFT tried 3 of its lowest paths, and a lower one may exist. Moves between sites, of the spectators too, are taken to be faster than the step.", "known_errors": ["Against 15 barriers of small molecules on Ru, Rh, Ir and NiAl, derived from measurements (three are those of functionals that match molecular beams, one of them RPBE), the mean absolute error was 0.41 eV (46% of the mean size) in rev-vdW-DF2, 0.50 (55%) in r²SCAN+rVV10, 0.35 (39%) in optB88-vdW and 0.16 (18%) in RPBE. On average rev-vdW-DF2 put the 7 from the gas 0.56 eV (77%) too low, the 5 splittings on the surface 0.29 eV (31%) too low and the 3 recombinations 0.28 eV (22%) too high. In rev-vdW-DF2, 29 differences between them of over 0.2 eV (0.87 on average) were 58% off, and 86% had the right sign. So rev-vdW-DF2 missed our pass mark (0.2 eV and 25%, with differences under 50% off and 85% right in sign). RPBE met it. Trends between faces are barely tested. No measured case had a halogen, a precursor or a large ligand, or was on Mo or a silicide.", "That check is of clean faces. Among spectators only two values were checked, water's binding among O on Ru and CO's barrier to burning among O on Rh (with 0.44 of a layer, against the measured 0.5), and the mean absolute error was 0.18 eV (20% of the mean size) in rev-vdW-DF2, 0.33 (37%) in r²SCAN+rVV10, 0.18 (21%) in optB88-vdW and 0.27 (30%) in RPBE. These are too few for a pass.", "A lower arrangement may exist. A fragment that is no step's reactant has seldom had such a start.", "Of 161 random states and tops on covered faces, a search twice as long from another seed found one lower by over 0.1 eV for 29 (18%), by 1.12 eV at most, and only a higher one for 25. It found one for 1 of the 2 that had none.", "In 14 random cases with no spin in the narrower cells, VASP's r²SCAN+rVV10 gave the saddles' heights over their two ends within 0.008 eV of this program's on average (1.0% of their mean size), and 0.04 eV at worst."], "outcome": "The top is a saddle that was converged on DFT's forces, with a negative curvature along its mode. DFT relaxations from its two sides gave the structures before and after it. Those could stop at 0.05 eV/Å, so either may be a shelf and no true minimum.", "top_above_the_reactants_eV": {"covered": {"RPBE": 0.83}, "clean": {"rev-vdW-DF2": 0.48, "r²SCAN+rVV10": 0.46, "optB88-vdW": 0.47, "RPBE": 0.7}}, "top_above_the_free_molecule_eV": {"covered": {"r²SCAN+rVV10": -0.56, "optB88-vdW": -0.38, "RPBE": 0.56, "signs": "differ, but only by RPBE's"}, "clean": {"rev-vdW-DF2": -0.63, "r²SCAN+rVV10": -0.89, "optB88-vdW": -0.65, "RPBE": 0.23}}, "top_above_the_products_eV": {"covered": {"r²SCAN+rVV10": 1.67, "optB88-vdW": 1.51, "RPBE": 1.65}, "clean": {"rev-vdW-DF2": 1.37, "r²SCAN+rVV10": 1.49, "optB88-vdW": 1.36, "RPBE": 1.48}}, "reaction_energy_eV": {"covered": {"rev-vdW-DF2": -0.88, "r²SCAN+rVV10": -1.01, "optB88-vdW": -0.85, "RPBE": -0.82, "range": "0.19 eV, 21% of their mean size (0.16 eV without RPBE)", "signs": "agree"}, "clean": {"rev-vdW-DF2": -0.89, "r²SCAN+rVV10": -1.03, "optB88-vdW": -0.88, "RPBE": -0.78}}, "rise_of_the_top_from_the_clean_face_eV": {"r²SCAN+rVV10": 0.32, "optB88-vdW": 0.27, "RPBE": 0.34, "signs": "agree"}, "rates": {"about": "By transition-state theory, at kT/h over the highest in free energy of the top and the two sides, with no tunnelling, diffusion or count of equivalent paths. Where two fragments meet, a constant is per site, and is to be multiplied by both coverages. The adsorbate's atoms vibrate harmonically on a rigid slab, with imaginary modes and those under 50 cm⁻¹ raised to that, which understates the entropy of what is loosely bound. They leave out the layer's own vibrations and the entropy of its arrangements.", "°C": [200, 300, 400], "forward": {"rev-vdW-DF2_zero_point_change_to_the_top_eV": -0.05, "rev-vdW-DF2_prefactor_over_the_top_at_300_°C_per_s": "4.3e+11", "log10_rate_constant_per_s": {"rev-vdW-DF2": [5.2, 6.3, 7.1], "r²SCAN+rVV10": [5.2, 6.3, 7.2], "optB88-vdW": [5.1, 6.3, 7.1], "RPBE": [3.3, 4.8, 5.8], "range": [1.9, 1.5, 1.4], "range_without_RPBE": [0.1, 0.0, 0.1]}}, "backward": {"rev-vdW-DF2_zero_point_change_to_the_top_eV": 0.01, "rev-vdW-DF2_prefactor_over_the_top_at_300_°C_per_s": "1.5e+12", "log10_rate_constant_per_s": {"rev-vdW-DF2": [-4.3, -1.4, 0.6], "r²SCAN+rVV10": [-5.6, -2.5, -0.4], "optB88-vdW": [-4.0, -1.2, 0.8], "RPBE": [-5.5, -2.4, -0.3], "range": [1.6, 1.3, 1.2], "range_without_RPBE": [1.6, 1.3, 1.2]}}, "from_the_gas": {"about": "Of an ideal gas that is trapped at every collision, and then either leaves or takes this step, on 15 sites a nm². It assumes a free way to where the path begins, which may be a ready hole in the layer, so the real chance may be orders of magnitude lower.", "collisions_per_site_and_s_at_10_Pa": [12000.0, 11000.0, 10000.0], "log10_chance_per_collision_if_the_way_in_is_free": {"rev-vdW-DF2": [-1.3, -1.9, -2.2], "r²SCAN+rVV10": [0.0, -0.2, -0.6], "optB88-vdW": [-0.9, -1.5, -1.9], "RPBE": [-10.9, -9.8, -8.9], "range": [10.9, 9.6, 8.3], "range_without_RPBE": [1.3, 1.7, 1.6]}}}, "in_rev-vdW-DF2": {"apart": {"HCOOH*": "O to 1 Ir", "HCO*": "C to 1 Ir; O to 1 Ir", "OH*": "O to 2 Ir"}, "along_the_path": {"before": {"eV_against_the_top_on_the_structures_mesh": -0.09, "parting_C2–O4_Å": 1.51, "bonded": "O to 1 Ir (×2); C to 1 Ir"}, "top": {"eV_against_the_top_on_the_structures_mesh": 0.0, "parting_C2–O4_Å": 1.85, "bonded": "O to 1 Ir (×2); C to 1 Ir"}, "after": {"eV_against_the_top_on_the_structures_mesh": -0.51, "parting_C2–O4_Å": 3.02, "bonded": "O to 1 Ir (×2); C to 1 Ir"}}, "at_the_top": {"bonds_to_the_slab_Å": {"O1–Ir(s)": [2.09], "C2–Ir(s)": [2.04], "O4–Ir(s)": [2.12]}, "own_bonds_Å": {"O1–C2": 1.3, "C2–H3": 1.11, "O4–H5": 0.98}, "bader_charge_e": -0.61, "bader_charges_e": {"O1": -1.03, "C2": 0.73, "H3": 0.06, "O4": -0.91, "H5": 0.53}, "work_function_eV": {"the_layer_alone": 4.23, "with_it": 4.05}, "wavenumbers_cm-1": "286i 131 183 213 386 392 425 585 678 849 961 1184 1218 2909 3553", "to_the_nearest_spectators_Å": ["O4–H(l) 2.60", "H5–H(l) 2.92", "H3–O(l) 3.38"], "structure_Å": "O1 0.00 0.00 1.92; C2 -0.21 -1.27 1.73; H3 -0.25 -1.90 2.64; O4 -2.02 -1.28 1.35; H5 -2.36 -2.19 1.46; Ir(s) 0.08 0.72 -0.04; Ir(s) 0.54 -1.96 -0.03; Ir(s) -1.85 -1.07 -0.76; H(l) -3.03 0.66 2.75; H(l) -3.50 -4.77 2.24; O(l) 1.05 -4.96 2.05"}}, "notes": ["Some of the clean face's values are from a cell of another width."], "doubts": ["The barrier to getting through the layer from the gas has no estimate here, and may be what limits this step."], "run_times": ["a search for a fragment's layers with the learned potential PET-MAD (260 atoms): 10,130 s on 16 vCPUs (AMD EPYC).", "anneals by molecular dynamics, and relaxations with a learned potential, and not DFT (162 atoms): 131 s on one shared H100.", "relaxations with a learned potential, and not DFT (162 atoms): 2 s on one shared H100.", "rev-vdW-DF2 relaxation of a slab in our DFT code, 5 runs (162 atoms): 926 to 1,694 s each on 16 vCPUs (AMD EPYC, Intel Xeon).", "rev-vdW-DF2 single point on a slab in our DFT code, with a search for lower electronic states, 4 runs (162 to 167 atoms): 196 to 1,807 s each on 16 vCPUs (AMD EPYC, Intel Xeon).", "a search for a fragment's poses with the learned potential PET-MAD (125 atoms): 1,403 s on 16 vCPUs (Intel Xeon).", "a search for a step's saddles with the learned potential PET-MAD, 2 runs (125 to 167 atoms): 869 to 3,596 s each on 16 vCPUs (AMD EPYC).", "a search for a fragment's poses among spectators with the learned potential PET-MAD (167 atoms): 874 s on 16 vCPUs (Intel Xeon).", "rev-vdW-DF2 search for a saddle and its ends in our DFT code, with the learned potential PET-MAD choosing the steps (167 atoms): 3,684 s on 16 vCPUs (Intel Xeon).", "r²SCAN+rVV10 single point on a slab in our DFT code, with a search for lower electronic states, 2 runs (162 to 167 atoms): 338 to 373 s each on 16 vCPUs (AMD EPYC).", "optB88-vdW single point on a slab in our DFT code, with a search for lower electronic states, 2 runs (162 to 167 atoms): 160 to 193 s each on 16 vCPUs (AMD EPYC, Intel Xeon).", "RPBE single point on a slab in our DFT code, with a search for lower electronic states, 2 runs (162 to 167 atoms): 88 to 132 s each on 16 vCPUs (AMD EPYC).", "rev-vdW-DF2 force constants of an adsorbate by finite differences in our DFT code (167 atoms): 1,590 s on 16 vCPUs (AMD EPYC)."]}